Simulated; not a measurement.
{"formula": "Sr2FeF7", "space_group": "P2_1/c", "property": "band gap", "method": {"name": "HSE06, without phonons or spin–orbit coupling", "program": "dft", "known_error": "In our tests on 44 magnetic insulators of 3d metals, HSE06 missed the measured gap, mostly an edge of absorption, by 0.7 eV on average, and was usually too wide."}, "notes": ["Excitations within a partly filled d shell can absorb light far below this gap.", "Coordinates of k are in the reciprocal axes of the conventional cell.", "The remaining notes are on the crystal's structure and ground state.", "r²SCAN+U can choose the wrong magnetic order, or give one to a crystal that really has none."], "caution": "The crystal's structure or ground state is in some doubt; see the notes after the results.", "structure": {"cell": {"a": 5.387, "b": 12.084, "c": 8.142, "beta": 90.28}, "sites": [["Sr", "4e", 0.2369, 0.22, 0.4505], ["Sr", "4e", 0.2374, 0.5609, 0.3217], ["Fe", "4e", 0.2803, 0.6248, 0.7825], ["F", "4e", 0.0189, 0.7456, 0.3001], ["F", "4e", 0.0196, 0.6053, 0.594], ["F", "4e", 0.1945, 0.6316, 0.0155], ["F", "4e", 0.2113, 0.0358, 0.283], ["F", "4e", 0.3926, 0.074, 0.6275], ["F", "4e", 0.4833, 0.7337, 0.2927], ["F", "4e", 0.4872, 0.606, 0.5769]], "relaxed_in": "r²SCAN+U (U = 2.5 eV on Fe)", "starting_structure": "a guess, made by putting other elements into another crystal's structure, and relaxing or resizing it with learned potentials"}, "values": {"band_gap_eV": 5.44, "gap_type": "direct", "valence_top_at": "zone-boundary point k = (0.5, 0, 0)", "conduction_bottom_at": "zone-boundary point k = (0.5, 0, 0)", "least_direct_gap_eV": 5.44, "sizes_of_the_largest_moments_within_atomic_spheres_μB": {"Fe": 4.14}}, "ground_state": {"method": "r²SCAN+U", "program": "dft", "energy_above_hull_meV_per_atom": 10, "band_gap_eV": 4.09, "magnetic_order": "antiferromagnetic", "kind_of_order_is_decided_in_this_method": false}, "notes_on_the_results": {"notes": ["The remaining notes are on the crystal's structure and ground state.", "The magnetic order is undecided, since the lowest states are too close to rank with confidence."]}, "run_times": {"this_property": ["HSE06 single point with band energies (40 atoms, 12 k-points, bands at 8 k-points, spin-polarised): 2.3 min on 16 vCPUs (AMD EPYC)."]}}